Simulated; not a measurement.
{"material": "amorphous SiO₂/largely crystalline HfO₂ with an oxide layer of 75% Gd and 25% Be", "family": "dipole layers between amorphous silica and largely crystalline hafnia", "design": {"dopant": "Be", "codopant": "Gd", "share": 75}, "added_cations_1e14_per_cm2": {"Be": 1.81, "Gd": 5.44}, "method": "Learned potentials made this structure. NEP89 quenched the two films, and PET-MAD relaxed them, and then, with every mass set to 25 u, melted the middle of the stack at 5000 K, held it at 3200 K for 4.5 ps, cooled it to 1400 K in 9 ps and then to 100 K, and relaxed it. r²SCAN in VASP at 420 eV (PAW, Γ point, dipole correction) then relaxed it for up to 12 steps, towards 0.12 eV/Å. Atoms tagged 0 stayed where the potentials put them, and those tagged 2 moved as one body. A threshold shift is the vacuum step of a blank, which is the same stack with a layer of HfO₂, less this stack's. The learned potential is poor for open 4f shells, so it melted Y in place of Gd, and only the DFT relaxation tells the two apart. There Gd is trivalent, with its 4f electrons held in the core, so their levels are left out of the gap. Our DFT code has no PAW file of Eu, Gd or Yb with 4f in the core, so VASP calculated these cells. The undoped ones are our DFT code's.", "check_against_measurements": "This method missed its check: for six elements, differences between mean shifts were 0.32 V off, where 0.25 was allowed and predicting no change gives 0.44. That supports a large change's direction, and not its size. The other quantities are unchecked. No measured shift was compared for Be. Measured with Gd alone, in other stacks: about −0.35 V from a cap of unknown dose, though +0.11 V without the gate's silicon overlayer (Caraveo-Frescas et al., Applied Physics Letters, 2012).", "limits": "There is no silicon channel, gate metal or fixed charge, and the layer was put at the interface by hand. The potentials have no explicit long-range electrostatics. PET-MAD's energies favour large dipoles more than r²SCAN's do, so it probably exaggerates differences between layers. The slab's free faces can set its gap. The melt's height is fixed by an assumed volume for each oxide, which the added thickness mostly repeats.", "note": "This is one small glass. Its step scatters from glass to glass by 0.6 to 1.2 V, depending on the layer, so only the mean of many is a prediction. A state's shares are of its weight inside VASP's PAW spheres, and another division would give other shares.", "zero_of_the_shifts": "The blank only adds HfO₂ to HfO₂, which should shift nothing, yet its vacuum step lies 0.26 ± 0.05 V from that of the stack with no layer, for an unknown cause. So the zero of these shifts is unsure by about that much, and those from the blank were mostly more negative than the measured ones.", "threshold_shift_of_all_cells_V": {"mean": -0.339, "standard_error": 0.062, "cells": 125, "mean_from_the_stack_with_no_layer": -0.072}, "r2SCAN": {"vacuum_step_hafnia_less_silica_eV": -1.254, "slab_gap_eV": 3.94, "highest_filled_state_shares": {"O": 0.89, "Si": 0.0, "Hf": 0.11, "Gd": 0.0, "Be": 0.0}, "lowest_empty_state_shares": {"O": 0.18, "Si": 0.01, "Hf": 0.6, "Gd": 0.21, "Be": 0.0}, "threshold_shift_V": 0.163, "largest_force_left_eV_per_angstrom": 0.065, "dopants": {"Be": {"effective_coordination_number": 2.92, "oxygen_bond_angstrom": 1.546, "share_of_its_oxygens_on_Si": 0.5, "share_of_its_oxygens_on_Hf": 0.67}, "Gd": {"effective_coordination_number": 4.86, "oxygen_bond_angstrom": 2.269, "share_of_its_oxygens_on_Si": 0.48, "share_of_its_oxygens_on_Hf": 0.61}}, "Si_O_Si_bridges": 39, "oxygens_on_one_Si": 18, "O_O_bonds": 0}, "structure_from_the_learned_potentials": {"cell_angstrom": [10.5, 10.5, 29.0], "elements": "O O O Si O O Si Si O O O O O O Si O O Si Si O O O Si O O Si Si Si Si O O O Si Si O O O O O O O O O Si O Si O O O O O O Si Si Si O Si O Si O Si O O Si O Si Si O O O O O O O Hf Hf O O O Hf O O O Hf O Hf Hf O O O O Hf O Hf O O Hf O Hf O Hf O O Hf O Hf O O O O O O Hf O O O O Hf Hf Hf O O O O O Hf O Hf O O O Hf Hf Hf O O Hf O Hf O O O O O O Gd Gd Gd Be O O O O Gd O Gd O Be O O O Gd O", "tags": "0101010001001100011110011111000000101000011100110011001110000000111100112121111221111222211111112111122221221222211122112221111212112112212211211111111111111111111", "positions_angstrom": [[1.491, 1.993, 8.863], [2.076, 4.075, 10.355], [9.067, 2.102, 5.357], [3.374, 9.114, 16.318], [9.126, 8.83, 7.515], [4.189, 4.632, 13.178], [10.117, 4.784, 8.239], [3.852, 3.66, 6.526], [1.049, 8.034, 7.582], [5.037, 8.603, 10.308], [8.272, 7.332, 5.515], [5.706, 0.946, 8.084], [7.003, 1.932, 10.058], [0.522, 10.128, 8.888], [5.2, 6.271, 7.141], [8.322, 10.027, 5.32], [3.523, 3.583, 8.086], [0.608, 0.953, 9.759], [4.553, 3.044, 13.385], [9.658, 1.452, 10.198], [9.499, 6.29, 13.758], [2.605, 4.09, 5.614], [10.39, 8.672, 8.518], [1.431, 0.799, 11.206], [0.862, 5.763, 11.975], [6.734, 1.602, 11.618], [6.444, 9.247, 10.812], [0.646, 4.426, 11.04], [1.323, 4.971, 5.989], [8.034, 4.657, 5.711], [4.728, 7.453, 6.135], [4.507, 6.543, 8.588], [7.152, 0.854, 8.835], [3.943, 8.838, 6.431], [2.707, 7.651, 10.256], [4.949, 4.838, 6.436], [10.104, 4.81, 9.838], [9.481, 3.463, 7.535], [6.614, 1.457, 5.638], [8.233, 0.871, 7.616], [0.058, 4.29, 5.249], [7.254, 9.885, 9.565], [5.662, 2.573, 12.294], [3.915, 7.908, 9.254], [1.112, 4.947, 7.617], [1.286, 8.006, 5.969], [6.267, 0.046, 11.862], [3.599, 1.989, 10.409], [4.82, 10.1, 6.004], [6.773, 6.34, 7.402], [10.433, 3.321, 11.953], [9.979, 8.035, 9.948], [9.26, 3.594, 5.918], [5.319, 1.043, 6.494], [2.721, 2.941, 9.36], [4.867, 7.318, 13.21], [2.948, 1.171, 11.693], [9.29, 6.03, 7.6], [9.034, 8.709, 5.89], [0.013, 8.662, 5.241], [8.076, 6.075, 6.518], [2.578, 8.879, 5.581], [1.52, 6.485, 5.492], [8.101, 0.973, 5.994], [4.548, 5.999, 15.397], [5.093, 5.836, 13.855], [0.608, 6.221, 13.517], [7.253, 8.223, 11.757], [3.565, 8.89, 8.01], [4.25, 2.17, 6.098], [3.538, 10.291, 12.239], [8.202, 1.782, 12.378], [6.909, 5.411, 23.052], [9.296, 5.084, 16.926], [4.197, 5.648, 23.152], [4.034, 0.164, 19.224], [3.093, 3.621, 16.279], [4.874, 1.204, 17.493], [1.056, 7.833, 13.381], [4.314, 1.746, 23.192], [8.221, 0.297, 23.194], [10.268, 8.484, 17.151], [9.519, 3.254, 19.04], [9.041, 8.737, 18.798], [6.07, 0.267, 19.59], [6.979, 7.339, 22.366], [1.415, 3.604, 21.583], [5.276, 7.361, 23.585], [10.495, 3.529, 23.172], [7.431, 4.035, 19.958], [3.218, 9.278, 17.981], [8.054, 5.348, 15.096], [8.912, 9.488, 13.705], [8.704, 1.103, 14.269], [8.244, 1.533, 20.806], [2.413, 1.155, 19.589], [9.572, 9.119, 22.988], [2.432, 7.144, 20.15], [3.644, 5.473, 19.418], [8.816, 0.273, 18.315], [9.132, 3.16, 16.98], [8.038, 8.097, 23.759], [8.324, 6.221, 21.221], [9.187, 5.148, 22.746], [5.704, 1.995, 21.759], [6.863, 0.38, 17.64], [2.728, 2.155, 22.11], [4.908, 5.435, 21.338], [0.551, 9.587, 19.362], [2.343, 5.061, 22.589], [2.992, 0.038, 23.352], [8.496, 9.052, 21.277], [6.399, 3.917, 21.604], [6.617, 5.308, 13.738], [3.462, 9.767, 20.989], [2.278, 4.151, 19.95], [10.27, 6.808, 23.232], [4.187, 8.975, 22.822], [2.743, 5.56, 16.096], [6.399, 6.952, 17.325], [4.644, 3.696, 23.667], [5.505, 0.056, 23.312], [8.032, 3.335, 22.651], [4.752, 6.808, 18.302], [10.328, 7.084, 19.37], [9.113, 5.438, 19.457], [4.722, 4.044, 18.54], [9.399, 1.84, 22.529], [7.869, 6.793, 18.683], [0.22, 0.391, 23.139], [7.395, 7.253, 15.46], [5.316, 3.199, 16.896], [6.841, 0.155, 21.686], [1.492, 7.896, 18.453], [0.102, 0.815, 14.655], [2.89, 7.389, 23.048], [1.701, 0.259, 21.619], [0.411, 2.224, 16.897], [1.307, 6.866, 21.84], [5.812, 8.81, 21.419], [0.352, 1.826, 21.043], [10.479, 5.103, 21.116], [0.849, 8.835, 21.955], [7.165, 8.887, 17.707], [8.641, 3.115, 14.991], [3.138, 8.237, 12.2], [6.62, 8.881, 14.307], [9.362, 8.001, 11.952], [8.264, 2.719, 19.823], [2.461, 10.31, 15.635], [5.063, 2.703, 14.861], [2.301, 7.849, 16.153], [7.255, 2.413, 17.446], [1.973, 1.933, 15.357], [4.884, 8.939, 15.815], [0.326, 1.237, 18.883], [2.146, 5.949, 17.925], [9.478, 2.262, 11.443], [1.388, 5.408, 14.641], [3.108, 2.215, 13.048], [6.655, 4.927, 16.575], [0.388, 9.158, 15.172], [7.313, 0.294, 15.45]]}, "structure_after_r2SCAN": {"cell_angstrom": [10.5, 10.5, 29.0], "elements": "O O O Si O O Si Si O O O O O O Si O O Si Si O O O Si O O Si Si Si Si O O O Si Si O O O O O O O O O Si O Si O O O O O O Si Si Si O Si O Si O Si O O Si O Si Si O O O O O O O Hf Hf O O O Hf O O O Hf O Hf Hf O O O O Hf O Hf O O Hf O Hf O Hf O O Hf O Hf O O O O O O Hf O O O O Hf Hf Hf O O O O O Hf O Hf O O O Hf Hf Hf O O Hf O Hf O O O O O O Gd Gd Gd Be O O O O Gd O Gd O Be O O O Gd O", "tags": "0101010001001100011110011111000000101000011100110011001110000000111100112121111221111222211111112111122221221222211122112221111212112112212211211111111111111111111", "positions_angstrom": [[1.491, 1.993, 8.863], [2.13, 4.04, 10.346], [9.067, 2.102, 5.357], [3.393, 9.233, 16.104], [9.126, 8.83, 7.515], [4.144, 4.724, 13.053], [10.117, 4.784, 8.239], [3.852, 3.66, 6.526], [1.049, 8.034, 7.582], [5.016, 8.659, 10.261], [8.272, 7.332, 5.515], [5.706, 0.946, 8.084], [7.018, 2.002, 9.976], [0.527, 10.117, 8.898], [5.2, 6.271, 7.141], [8.322, 10.027, 5.32], [3.523, 3.583, 8.086], [0.608, 0.953, 9.746], [4.548, 3.148, 13.246], [9.658, 1.464, 10.164], [9.482, 6.23, 13.567], [2.605, 4.09, 5.614], [10.39, 8.672, 8.518], [1.436, 0.791, 11.186], [0.972, 5.737, 11.919], [6.714, 1.713, 11.531], [6.386, 9.324, 10.802], [0.703, 4.407, 11.014], [1.323, 4.971, 5.989], [8.034, 4.657, 5.711], [4.728, 7.453, 6.135], [4.507, 6.543, 8.588], [7.152, 0.854, 8.835], [3.943, 8.838, 6.431], [2.683, 7.656, 10.215], [4.949, 4.838, 6.436], [10.134, 4.784, 9.833], [9.481, 3.463, 7.535], [6.614, 1.457, 5.638], [8.233, 0.871, 7.616], [0.058, 4.29, 5.249], [7.268, 9.906, 9.579], [5.65, 2.724, 12.137], [3.909, 7.909, 9.245], [1.112, 4.947, 7.617], [1.286, 8.006, 5.969], [6.215, 0.166, 11.798], [3.632, 1.922, 10.33], [4.82, 10.1, 6.004], [6.773, 6.34, 7.402], [10.472, 3.309, 11.925], [9.973, 7.998, 9.916], [9.26, 3.594, 5.918], [5.319, 1.043, 6.494], [2.744, 2.913, 9.339], [4.885, 7.378, 13.0], [2.963, 1.17, 11.637], [9.29, 6.03, 7.6], [9.034, 8.709, 5.89], [0.013, 8.662, 5.241], [8.076, 6.075, 6.518], [2.578, 8.879, 5.581], [1.52, 6.485, 5.492], [8.101, 0.973, 5.994], [4.636, 6.146, 15.208], [5.118, 5.918, 13.659], [0.601, 6.217, 13.418], [7.176, 8.334, 11.791], [3.565, 8.89, 8.01], [4.25, 2.17, 6.098], [3.55, 10.313, 12.231], [8.18, 1.894, 12.27], [6.918, 5.494, 22.75], [9.289, 5.207, 16.696], [4.206, 5.732, 22.85], [4.06, 0.256, 18.967], [3.221, 3.811, 16.173], [4.906, 1.288, 17.258], [0.963, 7.846, 13.273], [4.323, 1.829, 22.89], [8.23, 0.38, 22.892], [10.314, 8.542, 16.953], [9.535, 3.367, 18.794], [9.041, 8.8, 18.565], [6.091, 0.332, 19.333], [6.988, 7.422, 22.064], [1.424, 3.688, 21.281], [5.285, 7.444, 23.283], [10.504, 3.612, 22.87], [7.449, 4.151, 19.678], [3.243, 9.343, 17.762], [8.022, 5.376, 14.871], [8.962, 9.63, 13.554], [8.745, 1.219, 14.117], [8.254, 1.63, 20.503], [2.445, 1.244, 19.305], [9.581, 9.202, 22.685], [2.487, 7.228, 19.905], [3.667, 5.535, 19.186], [8.84, 0.302, 18.056], [9.159, 3.296, 16.771], [8.047, 8.18, 23.457], [8.333, 6.304, 20.919], [9.196, 5.231, 22.444], [5.714, 2.078, 21.457], [6.893, 0.465, 17.41], [2.737, 2.238, 21.808], [4.917, 5.519, 21.035], [0.592, 9.672, 19.134], [2.352, 5.144, 22.287], [3.001, 0.121, 23.049], [8.506, 9.135, 20.975], [6.408, 4.0, 21.302], [6.615, 5.331, 13.5], [3.467, 9.851, 20.698], [2.262, 4.248, 19.642], [10.28, 6.891, 22.93], [4.196, 9.058, 22.52], [2.827, 5.732, 15.918], [6.422, 7.03, 17.067], [4.654, 3.779, 23.364], [5.514, 0.139, 23.01], [8.041, 3.419, 22.348], [4.736, 6.789, 17.959], [10.352, 7.178, 19.17], [9.13, 5.527, 19.195], [4.801, 4.061, 18.455], [9.408, 1.923, 22.227], [7.903, 6.895, 18.411], [0.229, 0.474, 22.837], [7.387, 7.293, 15.213], [5.341, 3.294, 16.765], [6.85, 0.239, 21.384], [1.503, 7.988, 18.263], [0.128, 0.981, 14.518], [2.9, 7.472, 22.746], [1.71, 0.342, 21.316], [0.453, 2.439, 16.665], [1.316, 6.949, 21.538], [5.821, 8.893, 21.117], [0.372, 1.92, 20.765], [10.485, 5.173, 20.827], [0.858, 8.918, 21.653], [7.16, 8.963, 17.427], [8.606, 3.221, 14.807], [3.052, 8.244, 12.182], [6.617, 9.017, 14.126], [9.311, 8.031, 11.912], [8.235, 2.81, 19.498], [2.468, 10.452, 15.487], [5.053, 2.774, 14.711], [2.377, 7.952, 15.843], [7.314, 2.495, 17.316], [2.065, 2.109, 15.195], [4.898, 9.1, 15.589], [0.342, 1.335, 18.608], [2.148, 6.079, 17.7], [9.474, 2.32, 11.368], [1.399, 5.453, 14.563], [3.121, 2.291, 12.911], [6.662, 4.977, 16.375], [0.417, 9.296, 15.001], [7.361, 0.437, 15.287]]}, "run_times": ["melt and quench of 2 cells with the learned potential PET-MAD, 64 runs (163 atoms): 2,070 to 7,181 s each on 4 vCPUs (AMD EPYC, Intel Xeon).", "r²SCAN relaxation in VASP, 127 runs (163 atoms): 736 to 7,932 s each on 16 vCPUs (AMD EPYC, Intel Xeon).", "HSE06 single point in VASP, 4 runs (163 atoms): 1,262 to 3,246 s each on 16 vCPUs (AMD EPYC)."]}